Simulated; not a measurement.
{"subject": "A step of wet etching: the Si–O bond of Si(OSiH₃)(CH₃)₂–OSiH₃, attacked in water by HF, with 3 further water molecules", "context": "The cluster is a free molecule that stands for one site of a low-k organosilicate, with no lattice to hold it. The etchant is met in dilute HF. Clusters and etchants are crossed systematically, so this needn't be a workable etch, and one step's rate isn't a film's etch rate.", "cluster_smiles": "C[Si:1](C)(O[SiH3])[O:2][SiH3]", "etchant_smiles": "[FH:3]", "numbered_atoms": "1 is the centre, 2 leaves it, and 3 or an atom like it attacks. Protons on N, O, S and halogens are free to move, so the names are of the starting forms.", "total_charge": 0, "method": {"search": "A learned potential (OrbMol-v2), with a correction for the solvent that we fitted to DFT, searched at random for the complexes, intermediates and saddles, with protons passing directly or by way of the other molecules. It kept only paths on which the named etchant breaks the named bond, though a water may bind the centre too, and which leave the cluster's other bonds whole. So an attack by another of the molecules, on another bond or on a capping group may be faster. Most of that search ran on a quicker network that we taught to copy the potential, which then refined the lowest. All structures are closed shells, so no path by way of radicals, or of the solid's own electrons and holes, was searched.", "structures_and_vibrations": "B3LYP-D4 in PySCF, in a C-PCM continuum of water with SMD's radii (but at least 2 Å for metals), then converged the lowest candidates, followed each saddle downhill to both its ends by relaxations in short steps, and gave the vibrations, by differences of its forces. Its basis is def2-SVP on H to F, and def2-TZVP on heavier atoms without the main groups' f functions, with diffuse functions on N, chalcogens and halogens. Every structure, vibration and energy here is from DFT or beyond. ", "energies": "Final energies are single points by PySCF, in the def2-TZVPD basis with density fitting, in SMD's continuum of water at 25 °C, with SMD18's radii for Br and I and at least 2 Å for each metal. Elements past Kr have def2's scalar-relativistic core potentials, and there is no other relativity, no spin–orbit coupling and no counterpoise correction. The second continuum is C-PCM, with 1.2 times the van der Waals radii (1.32 Å for H, and at least 2.4 Å for metals) and no surface tensions. The values in a vacuum are on the same structures. There most ions with two or more negative charges don't bind their last electrons, which only the basis holds in. CCSD(T) is a composite estimate of its basis limit in a vacuum, with ωB97M-V's solvation energy added: Hartree–Fock in quadruple zeta, MP2's correlation extrapolated from triple and quadruple zeta (both by PySCF), and Psi4's DLPNO-CCSD(T) less its local MP2 in triple zeta, with its normal cut-offs, but for a tight one on pairs and looser ones on triples. The bases are jun-cc-pV(n+d)Z for H, B to F and Al to Cl, cc-pwCVnZ for the d block, and aug-cc-pwCVnZ less its highest diffuse shell for the heavier p block, with core potentials from Cu on. The d block's outer cores and the heavier p block's d shells are correlated, and other cores are frozen. On 14 small reactions of ours, the local approximation was 0.014 eV (0.6% of their mean size) from canonical CCSD(T) on average, and at most 0.04 eV (3%), and bound every complex a little too weakly.", "charges_and_bond_orders": "Charges, Wiberg's bond orders (both in intrinsic atomic orbitals) and frontier levels are ωB97M-V's in SMD. Atoms are numbered by their lines in that point's own structure, and angles are in degrees.", "free_energies": "A free energy adds to each method's energy the zero-point and thermal terms of a rigid rotor and harmonic oscillator, with Grimme's free-rotor entropy for soft modes, at 1 mol/L. Each state is the lowest arrangement that was found for it, with no symmetry number or entropy of conformers, so values are for one bond. Changes of conformer and of hydrogen bonds, the moves of protons away from an intermediate's centre or within the reactants' and products' complexes, and a metal's uptake of water are all taken to be fast.", "barriers_and_rates": "The barrier is the largest rise in free energy along the path, from the separate reactants, their complex, or any intermediate that is reached before that rise's top. B3LYP-D4, with estimated thermal terms, judges which minima off the path are so reached. But where such a minimum seemed deep enough to raise the barrier, and its way in lay within about 30 kJ/mol of that top, ωB97M-V at 25 °C settles it for all methods. Every method's barrier is along the path that is lowest by ωB97M-V, which needn't be its own lowest. Rates are Eyring's, with no tunnelling or recrossing. The continuum is that of pure water at 25 °C at every temperature, which is a rough stand-in for a hot or concentrated bath, and its own entropy is counted in the energy. Bringing molecules together costs a gas's entropy here, so a barrier from the separate reactants probably grows too fast with temperature, by roughly 15 kJ/mol in 100 K, and these rates give no reliable activation energy."}, "known_errors": "These calculations missed their check against measurements, in every method. On 31 measured rates of molecules in water, ωB97M-V's barriers are 13 kJ/mol (17%) off on average, which is over a hundredfold in rate. It orders 49 of 53 clearly different pairs of molecules' rates rightly, but its differences are about as far off as the measured ones are large. Against 19 etch rates of Si, Ge and their compounds, each taken as one site's barrier, it's 27 kJ/mol (30%) off, and orders only 16 of 21 clear pairs rightly, so it doesn't predict selectivities. Its 22 activation energies are 30 kJ/mol (51%) too low on average. No molecule tested an oxidation, fluoride's attack on Si, or any bond of Si or Ge but Si–O, and nothing tested HfO₂, ZrO₂, a low-k film or any III–V compound but AlN. For Si–O bonds, ωB97M-V's barriers are 13 kJ/mol (19%) too high on average for four methylsiloxanes with H₃O⁺ and OH⁻, but 30 (30%) too low against six etch rates of silica. In our own tests, three new searches in place of the one, with an earlier and less thorough way of following them up, moved 102 barriers by 4 kJ/mol (6%) on average, 13 of them by over 10, and by at most 26. Converging and vibrating the structures again in a triple-zeta basis on every atom moved 21 smaller cases' barriers by 1.2 kJ/mol (1.4%) on average, and by at most 4. The forces leave out the grid's response. Adding it, on a finer grid, moved 34 structures' free energies by 0.3 kJ/mol on average (0.4% of a typical barrier), and by at most 3.", "separate_reactants": {"about": "The zero of every level is the cluster alone at 1 mol/L, and the etchant together with its waters at 1 mol/L, each in the continuum.", "cluster": {"centre": "Si2", "centre's_charge": 1.73, "centre's_neighbours": [{"atoms": "Si2–O6", "group": "O(Si), which leaves", "length_ang": 1.654, "bond_order": 0.71, "charge": -1.01, "hydrogen_bonds_accepted": 0}, {"atoms": "Si2–C1", "group": "CH₃", "length_ang": 1.85, "bond_order": 0.82, "charge": -0.93, "angle_from_the_leaving_atom": 108}, {"atoms": "Si2–C3", "group": "CH₃", "length_ang": 1.85, "bond_order": 0.82, "charge": -0.93, "angle_from_the_leaving_atom": 110}, {"atoms": "Si2–O4", "group": "O(Si)", "length_ang": 1.654, "bond_order": 0.71, "charge": -1.01, "hydrogen_bonds_accepted": 0, "angle_from_the_leaving_atom": 107}], "highest_filled_eV": -10.277, "lowest_empty_eV": 0.916}, "etchant_with_its_waters": {"molecules": "HF + 3 H₂O", "highest_filled_eV": -11.694}}, "mechanism": "associative: the centre takes a new group, and the bond breaks afterwards", "lowest_path_found": [{"point": "the reactants' complex", "molecules": "Si₃C₂H₁₂O₂ + HF + 3 H₂O", "free_energy_at_25_C_kJ_per_mol": {"ωB97M-V": 30.1, "PBE0-D3(BJ)": 26.8, "r²SCAN-D4": 30.0, "LC-ωPBE-D3(BJ)": 27.5, "ωB97M-V in C-PCM": 32.7}, "energy_without_thermal_terms_by_ωB97M-V_kJ_per_mol": -22.8, "centre": "Si2", "centre's_charge": 1.71, "centre's_neighbours": [{"atoms": "Si2–O6", "group": "O(Si), which leaves", "length_ang": 1.664, "bond_order": 0.7, "charge": -0.99, "hydrogen_bonds_accepted": 1}, {"atoms": "Si2–C1", "group": "CH₃", "length_ang": 1.849, "bond_order": 0.83, "charge": -0.93, "angle_from_the_leaving_atom": 110}, {"atoms": "Si2–C3", "group": "CH₃", "length_ang": 1.844, "bond_order": 0.84, "charge": -0.92, "angle_from_the_leaving_atom": 108}, {"atoms": "Si2–O4", "group": "O(Si)", "length_ang": 1.667, "bond_order": 0.69, "charge": -0.99, "hydrogen_bonds_accepted": 1, "angle_from_the_leaving_atom": 105}]}, {"point": "saddle 1", "what": "Between the two ends of its descents, Si2–F8 forms, H24 moves from F8 to O10 and H28 moves from O10 to O11.", "unstable_mode_per_cm": "522i", "that_mode_mostly_changes": ["O10–H28", "O11–H28"], "free_energy_at_25_C_kJ_per_mol": {"ωB97M-V": 87.8, "PBE0-D3(BJ)": 89.5, "r²SCAN-D4": 79.7, "LC-ωPBE-D3(BJ)": 90.5, "ωB97M-V in C-PCM": 97.4}, "energy_without_thermal_terms_by_ωB97M-V_kJ_per_mol": 29.3, "centre": "Si2", "centre's_charge": 1.69, "centre's_neighbours": [{"atoms": "Si2–O6", "group": "O(Si), which leaves", "length_ang": 1.711, "bond_order": 0.65, "charge": -0.98, "hydrogen_bonds_accepted": 1}, {"atoms": "Si2–C1", "group": "CH₃", "length_ang": 1.875, "bond_order": 0.8, "charge": -0.9, "angle_from_the_leaving_atom": 119}, {"atoms": "Si2–C3", "group": "CH₃", "length_ang": 1.88, "bond_order": 0.8, "charge": -0.9, "angle_from_the_leaving_atom": 118}, {"atoms": "Si2–O4", "group": "O(Si)", "length_ang": 1.786, "bond_order": 0.51, "charge": -1.03, "hydrogen_bonds_accepted": 0, "angle_from_the_leaving_atom": 89}, {"atoms": "Si2–F8", "group": "F", "length_ang": 1.889, "bond_order": 0.35, "charge": -0.63, "hydrogen_bonds_accepted": 1, "angle_from_the_leaving_atom": 84}], "other_changing_bonds": [{"atoms": "F8–H24", "length_ang": 1.49, "bond_order": 0.16}, {"atoms": "O10–H28", "length_ang": 1.222, "bond_order": 0.41}, {"atoms": "O11–H28", "length_ang": 1.194, "bond_order": 0.43}]}, {"point": "intermediate 1", "what": "an adduct", "molecules": "Si₃C₂H₁₂O₂F⁻ + H₃O⁺ + 2 H₂O", "free_energy_at_25_C_kJ_per_mol": {"ωB97M-V": 80.5, "PBE0-D3(BJ)": 85.0, "r²SCAN-D4": 76.6, "LC-ωPBE-D3(BJ)": 84.4, "ωB97M-V in C-PCM": 90.9}, "energy_without_thermal_terms_by_ωB97M-V_kJ_per_mol": 20.1, "centre": "Si2", "centre's_charge": 1.69, "centre's_neighbours": [{"atoms": "Si2–O6", "group": "O(Si), which leaves", "length_ang": 1.713, "bond_order": 0.65, "charge": -0.98, "hydrogen_bonds_accepted": 1}, {"atoms": "Si2–C1", "group": "CH₃", "length_ang": 1.878, "bond_order": 0.8, "charge": -0.91, "angle_from_the_leaving_atom": 119}, {"atoms": "Si2–C3", "group": "CH₃", "length_ang": 1.873, "bond_order": 0.81, "charge": -0.9, "angle_from_the_leaving_atom": 119}, {"atoms": "Si2–O4", "group": "O(Si)", "length_ang": 1.913, "bond_order": 0.41, "charge": -0.98, "hydrogen_bonds_accepted": 1, "angle_from_the_leaving_atom": 87}, {"atoms": "Si2–F8", "group": "F", "length_ang": 1.783, "bond_order": 0.43, "charge": -0.66, "hydrogen_bonds_accepted": 0, "angle_from_the_leaving_atom": 87}]}, {"point": "saddle 2", "what": "Between the two ends of its descents, Si2–O6 breaks, H26 moves from O9 to O11 and H29 moves from O11 to O6.", "unstable_mode_per_cm": "461i", "that_mode_mostly_changes": ["O11–H26", "O9–H26"], "free_energy_at_25_C_kJ_per_mol": {"ωB97M-V": 89.6, "PBE0-D3(BJ)": 90.3, "r²SCAN-D4": 82.1, "LC-ωPBE-D3(BJ)": 90.1, "ωB97M-V in C-PCM": 101.1}, "energy_without_thermal_terms_by_ωB97M-V_kJ_per_mol": 27.1, "centre": "Si2", "centre's_charge": 1.69, "centre's_neighbours": [{"atoms": "Si2–O6", "group": "O(Si), which leaves", "length_ang": 1.928, "bond_order": 0.39, "charge": -1.0, "hydrogen_bonds_accepted": 1}, {"atoms": "Si2–C1", "group": "CH₃", "length_ang": 1.878, "bond_order": 0.8, "charge": -0.9, "angle_from_the_leaving_atom": 92}, {"atoms": "Si2–C3", "group": "CH₃", "length_ang": 1.879, "bond_order": 0.8, "charge": -0.9, "angle_from_the_leaving_atom": 89}, {"atoms": "Si2–O4", "group": "O(Si)", "length_ang": 1.713, "bond_order": 0.65, "charge": -0.98, "hydrogen_bonds_accepted": 1, "angle_from_the_leaving_atom": 85}, {"atoms": "Si2–F8", "group": "F", "length_ang": 1.755, "bond_order": 0.46, "charge": -0.68, "hydrogen_bonds_accepted": 0, "angle_from_the_leaving_atom": 172}], "other_changing_bonds": [{"atoms": "O6–H29", "length_ang": 1.556, "bond_order": 0.17}, {"atoms": "O9–H26", "length_ang": 1.177, "bond_order": 0.45}, {"atoms": "O11–H26", "length_ang": 1.241, "bond_order": 0.39}, {"atoms": "O11–H29", "length_ang": 1.025, "bond_order": 0.67}]}, {"point": "the products' complex", "molecules": "Si₂C₂H₉OF + SiH₄O + 3 H₂O", "free_energy_at_25_C_kJ_per_mol": {"ωB97M-V": 22.1, "PBE0-D3(BJ)": 22.9, "r²SCAN-D4": 21.4, "LC-ωPBE-D3(BJ)": 26.7, "ωB97M-V in C-PCM": 30.1}, "energy_without_thermal_terms_by_ωB97M-V_kJ_per_mol": -38.2, "centre": "Si2", "centre's_charge": 1.78, "centre's_neighbours": [{"atoms": "Si2–O6", "group": "OH(Si), which leaves", "length_ang": 4.507, "bond_order": 0, "charge": -0.91, "hydrogen_bonds_accepted": 1}, {"atoms": "Si2–C1", "group": "CH₃", "length_ang": 1.843, "bond_order": 0.83, "charge": -0.93}, {"atoms": "Si2–C3", "group": "CH₃", "length_ang": 1.841, "bond_order": 0.83, "charge": -0.93}, {"atoms": "Si2–O4", "group": "O(Si)", "length_ang": 1.652, "bond_order": 0.72, "charge": -1.0, "hydrogen_bonds_accepted": 1}, {"atoms": "Si2–F8", "group": "F", "length_ang": 1.638, "bond_order": 0.61, "charge": -0.58, "hydrogen_bonds_accepted": 1}]}], "barrier": {"at_25_C_kJ_per_mol": {"ωB97M-V": 89.6, "PBE0-D3(BJ)": 90.3, "r²SCAN-D4": 82.1, "LC-ωPBE-D3(BJ)": 90.5, "ωB97M-V in C-PCM": 101.1}, "range_over_the_methods_kJ_per_mol": 19.0, "that_range_as_percent_of_ωB97M-V's_barrier": 21, "by_ωB97M-V_it_runs": "from the separate reactants to saddle 2", "its_parts_by_ωB97M-V_kJ_per_mol": {"energy_in_a_vacuum": 71.4, "the_continuum": -44.4, "zero_point_energy": 4.0, "thermal_enthalpy": -3.7, "minus_T_times_entropy": 62.2}, "the_same_rise_by_the_structures'_B3LYP-D4_kJ_per_mol": 100.9}, "rates": [{"celsius": 25, "barrier_by_ωB97M-V_kJ_per_mol": 89.6, "log10_of_the_rate_per_second_with_1_mol_per_L_of_etchant": {"ωB97M-V": -2.9, "PBE0-D3(BJ)": -3.0, "r²SCAN-D4": -1.6, "LC-ωPBE-D3(BJ)": -3.1, "ωB97M-V in C-PCM": -4.9}, "log10_of_the_dilute_rate_constant_from_the_separate_reactants_by_ωB97M-V_L_per_mol_s": -2.9}, {"celsius": 80, "barrier_by_ωB97M-V_kJ_per_mol": 101.0, "log10_of_the_rate_per_second_with_1_mol_per_L_of_etchant": {"ωB97M-V": -2.1, "PBE0-D3(BJ)": -2.2, "r²SCAN-D4": -1.0, "LC-ωPBE-D3(BJ)": -2.2, "ωB97M-V in C-PCM": -3.8}}], "net_reaction": {"about": "That bond's reaction with the neutral reagent, between separate molecules in the continuum with no explicit water, each at 1 mol/L but for water, which is pure. Against eight measured equilibria, ωB97M-V's net reactions are 28 kJ/mol (109%) too favourable for the four in which HF replaces a borate's OH, and 6 (47%) off on average for the rest. Against the NBS tables (Wagman et al., J. Phys. Chem. Ref. Data 11, Suppl. 2, 1982), ωB97M-V in SMD hydrates a lone HF 14 kJ/mol (43%) too weakly, and a water 4 kJ/mol (16%) too strongly, which by itself makes the side with HF too high.", "smiles": "C[Si](C)(O[SiH3])O[SiH3] + F >> C[Si](C)(F)O[SiH3] + O[SiH3]", "free_energy_at_25_C_kJ_per_mol": {"ωB97M-V": -33.5, "PBE0-D3(BJ)": -30.7, "r²SCAN-D4": -35.9, "LC-ωPBE-D3(BJ)": -29.4, "CCSD(T)": -31.5, "ωB97M-V in C-PCM": -30.3}, "energy_without_thermal_terms_by_ωB97M-V_kJ_per_mol": -27.9}, "other_saddles_or_held_points": {"about": "These are the structures' own B3LYP-D4 energies, with no thermal terms, above the reactants' complex. None is on the paths above.", "list": [{"between": ["intermediate 1", "an adduct"], "is_a_saddle": true, "energy_kJ_per_mol": 74.2, "changing_bonds_ang": ["O–H 1.18", "O–H 1.25"]}, {"between": ["the products' complex", "an adduct"], "is_a_saddle": true, "energy_kJ_per_mol": 86.5, "changing_bonds_ang": ["Si–O 1.96"]}]}, "starts_in_the_search": 9679, "series": ["Si–OSiH₃, with OSiH₃ or CH₃ on the centre, in which what changes is the number of CH₃ groups on the centre", "Si(OSiH₃)(CH₃)₂–OSiH₃ with each etchant"], "structures_ang": {"the separate cluster": ["C -1.572 1.628 0.412", "Si -0.654 0.031 0.231", "C -1.641 -1.465 0.690", "O -0.152 -0.156 -1.334", "Si 0.835 0.438 -2.504", "O 0.704 0.120 1.170", "Si 2.152 -0.590 1.481", "H -1.893 1.777 1.455", "H -0.937 2.481 0.121", "H -2.470 1.632 -0.228", "H -1.970 -1.404 1.740", "H -1.042 -2.383 0.568", "H -2.537 -1.551 0.054", "H 1.869 1.322 -1.912", "H 0.035 1.211 -3.486", "H 1.493 -0.697 -3.194", "H 2.874 -0.858 0.212", "H 1.954 -1.871 2.204", "H 2.950 0.334 2.321"], "the reactants' complex": ["C 1.986 1.966 -1.148", "Si 0.945 0.641 -0.387", "C 1.793 -0.365 0.905", "O 0.385 -0.372 -1.586", "Si 0.545 -0.589 -3.221", "O -0.421 1.314 0.286", "Si -1.800 2.043 -0.279", "F 0.193 -3.585 2.955", "O -1.674 -1.986 -0.456", "O -0.826 0.563 2.989", "O -1.491 -1.988 2.261", "H 2.868 1.529 -1.646", "H 1.416 2.541 -1.896", "H 2.343 2.666 -0.375", "H 2.696 -0.832 0.481", "H 1.134 -1.161 1.284", "H 2.099 0.268 1.754", "H -0.322 -1.727 -3.597", "H 0.119 0.636 -3.938", "H 1.958 -0.890 -3.554", "H -1.445 3.152 -1.196", "H -2.532 2.563 0.897", "H -2.634 1.054 -1.001", "H -0.502 -2.906 2.657", "H -0.959 -1.458 -0.866", "H -2.491 -1.542 -0.731", "H 0.008 0.579 3.483", "H -0.597 0.913 2.103", "H -1.550 -1.956 1.271", "H -1.244 -1.072 2.549"], "saddle 1": ["C 0.576 -1.410 2.171", "Si 0.682 -0.410 0.588", "C 2.077 0.804 0.252", "O 1.415 -1.743 -0.349", "Si 2.848 -2.337 -0.809", "O -0.644 -0.437 -0.492", "Si -0.700 -1.228 -1.945", "F -0.288 0.971 1.437", "O -3.161 0.200 0.268", "O -0.832 3.098 0.229", "O -3.124 2.687 -0.408", "H 0.311 -0.817 3.058", "H -0.186 -2.199 2.044", "H 1.534 -1.923 2.357", "H 2.111 1.031 -0.827", "H 1.989 1.754 0.799", "H 3.049 0.350 0.511", "H 2.658 -3.690 -1.398", "H 3.511 -1.487 -1.838", "H 3.796 -2.465 0.335", "H -1.962 -0.759 -2.578", "H 0.414 -0.859 -2.850", "H -0.793 -2.701 -1.820", "H -0.572 2.256 0.739", "H -3.281 0.111 1.227", "H -2.211 -0.033 0.096", "H -0.765 3.842 0.850", "H -1.995 2.944 -0.114", "H -3.227 1.699 -0.160", "H -3.230 2.751 -1.372"], "intermediate 1": ["C -2.609 0.407 -1.119", "Si -0.906 0.786 -0.425", "C 0.554 1.212 -1.520", "O -0.426 -1.065 -0.475", "Si -1.319 -2.363 -0.003", "O -0.668 0.701 1.270", "Si -1.315 1.675 2.437", "F -1.317 2.506 -0.197", "O 1.988 -1.509 -0.168", "O 3.546 -0.491 -1.998", "O 1.848 -0.146 2.016", "H -3.106 1.312 -1.498", "H -3.256 -0.014 -0.329", "H -2.563 -0.333 -1.933", "H 1.447 1.378 -0.893", "H 0.368 2.142 -2.077", "H 0.792 0.410 -2.233", "H -0.391 -3.449 0.407", "H -2.205 -2.039 1.144", "H -2.168 -2.873 -1.111", "H -1.107 0.959 3.723", "H -0.634 2.989 2.535", "H -2.771 1.877 2.242", "H 0.954 -1.315 -0.394", "H 2.590 -1.088 -0.864", "H 2.108 -1.014 0.713", "H 4.489 -0.547 -1.774", "H 3.368 0.458 -2.105", "H 1.789 -0.691 2.816", "H 0.919 0.126 1.812"], "saddle 2": ["C 1.359 -1.468 -2.159", "Si 0.147 -0.311 -1.313", "C 0.290 1.557 -1.457", "O -1.046 -1.018 -0.307", "Si -0.871 -1.984 1.019", "O 1.223 -0.253 0.285", "Si 2.767 -0.629 0.652", "F -1.022 -0.378 -2.620", "O -1.996 2.251 1.449", "O -3.190 0.629 -0.168", "O 0.249 1.489 1.922", "H 1.448 -2.414 -1.601", "H 1.055 -1.708 -3.188", "H 2.367 -1.022 -2.202", "H 1.286 1.914 -1.155", "H -0.444 2.038 -0.791", "H 0.081 1.902 -2.480", "H 0.220 -2.972 0.849", "H -0.667 -1.225 2.275", "H -2.153 -2.724 1.150", "H 3.033 -2.089 0.561", "H 3.040 -0.201 2.051", "H 3.744 0.063 -0.235", "H -3.946 0.171 0.230", "H -1.937 3.110 0.999", "H -0.906 1.858 1.654", "H -2.494 1.619 0.817", "H -2.493 -0.063 -0.297", "H 0.614 0.792 1.265", "H 0.242 1.064 2.796"], "the products' complex": ["C -1.997 0.800 -2.873", "Si -0.764 0.678 -1.509", "C 0.493 -0.658 -1.669", "O -1.521 0.596 -0.042", "Si -2.887 -0.005 0.682", "O 1.354 -1.010 2.093", "Si 0.391 -2.351 2.020", "F 0.048 2.099 -1.442", "O 2.387 2.308 0.365", "O 0.353 1.442 2.021", "O 3.512 -0.215 0.563", "H -1.491 0.928 -3.844", "H -2.677 1.652 -2.716", "H -2.600 -0.122 -2.921", "H 1.188 -0.645 -0.816", "H 1.071 -0.537 -2.598", "H -0.005 -1.641 -1.696", "H -2.568 -0.224 2.110", "H -3.278 -1.281 0.039", "H -3.987 0.979 0.552", "H -0.315 -2.575 3.308", "H -0.624 -2.234 0.945", "H 1.286 -3.496 1.738", "H -0.359 1.307 1.368", "H 1.839 2.333 -0.437", "H 0.936 -0.097 2.128", "H 1.083 1.853 1.493", "H 2.837 1.428 0.340", "H 3.519 -0.695 -0.279", "H 2.772 -0.615 1.077"]}, "run_times": ["search by a learned potential (OrbMol-v2) plus a model of solvation (30 atoms): 807 s on 32 vCPUs (Intel Xeon).", "convergence of saddles, with the descents to their ends, by B3LYP-D4 in C-PCM water, in PySCF, 4 runs (30 atoms): 491 to 762 s each on 8 vCPUs (AMD EPYC, Intel Xeon).", "relaxation of the lowest candidates by B3LYP-D4 in C-PCM water, in PySCF, 4 runs (19 to 30 atoms): 190 to 804 s each on 8 vCPUs (AMD EPYC, Intel Xeon).", "vibrations by B3LYP-D4 in C-PCM water, in PySCF, 5 runs (30 atoms): 441 to 688 s each on 32 vCPUs (AMD EPYC, Intel Xeon).", "search by a learned potential (OrbMol-v2) plus a model of solvation, 3 runs (11 to 19 atoms): 131 to 258 s each on 16 vCPUs (AMD EPYC).", "vibrations by B3LYP-D4 in C-PCM water, in PySCF, 2 runs (15 to 19 atoms): 158 to 232 s each on 16 vCPUs (AMD EPYC, Intel Xeon).", "relaxation of the lowest candidates by B3LYP-D4 in C-PCM water, in PySCF, 4 runs (2 to 15 atoms): 12 to 198 s each on 4 vCPUs (AMD EPYC).", "vibrations by B3LYP-D4 in C-PCM water, in PySCF, 3 runs (2 to 11 atoms): 7 to 113 s each on 4 vCPUs (AMD EPYC).", "search by a learned potential (OrbMol-v2) plus a model of solvation, 2 runs (2 to 6 atoms): 11 to 18 s each on 4 vCPUs (AMD EPYC).", "def2-TZVPD single points in PySCF, in four functionals in SMD water, and in ωB97M-V also in C-PCM and a vacuum, 10 runs (2 to 30 atoms): 11 to 1,237 s each on 4 vCPUs (AMD EPYC, Intel Xeon)."]}